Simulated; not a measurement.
{"series": "Loss of SMe2 from MCl3(SMe2) as a neutral molecule, in the gas", "what_changes": "the central atom, M", "about": "These values are gathered from the members' own records, and the series may have further members that aren't given here. A pair of members is compared in the methods that have both. The methods disagree on it if two put it in opposite orders, each by more than any stated margin, and it's otherwise too close to tell if one is within that margin. Signs are counted likewise. A percentage is null where the mean size is within the margin. Agreement between methods doesn't show that they're right.", "quantities": [{"quantity": "the reaction's enthalpy at 298 K, in kJ/mol", "methods_and_checks": ["Single points, in Gaussian bases, on PBE0-D3(BJ) structures, with shared vibrational and spin–orbit terms. CCSD(T) is in a triple-zeta basis, with MP2's correction to quadruple zeta. A member may never have been made. The check that follows covers only the members that are marked as within it. On 25 measured binding enthalpies of neutral ligands (mostly CO on transition metals, and amines and ethers on group 13), ωB97M-V is off by a mean of 13 kJ/mol (12%), and misses the marks that were set beforehand."], "members": [{"member": "ScCl3(SMe2)", "ωB97M-V": 127.8, "PBE0-D3(BJ)": 132.3, "r²SCAN-D4": 130.6, "ωB97M(2)": 133.2, "CCSD(T)": 136.1}, {"member": "YCl3(SMe2)", "ωB97M-V": 120.7, "PBE0-D3(BJ)": 124.3, "r²SCAN-D4": 122.2, "ωB97M(2)": 123.5, "CCSD(T)": 123.9}, {"member": "LaCl3(SMe2)", "ωB97M-V": 100.6, "PBE0-D3(BJ)": 103.4, "r²SCAN-D4": 98.6, "ωB97M(2)": 104.0, "CCSD(T)": 104.1}, {"member": "BCl3(SMe2)", "note": "It's within the check.", "ωB97M-V": 64.5, "PBE0-D3(BJ)": 73.5, "r²SCAN-D4": 67.1, "ωB97M(2)": 64.9, "CCSD(T)": 63.8}, {"member": "AlCl3(SMe2)", "note": "It's within the check.", "ωB97M-V": 121.8, "PBE0-D3(BJ)": 129.6, "r²SCAN-D4": 126.0, "ωB97M(2)": 121.6, "CCSD(T)": 119.0}, {"member": "GaCl3(SMe2)", "note": "It's within the check.", "ωB97M-V": 110.0, "PBE0-D3(BJ)": 115.4, "r²SCAN-D4": 115.6, "ωB97M(2)": 111.7, "CCSD(T)": 110.0}, {"member": "SbCl3(SMe2)", "ωB97M-V": 37.6, "PBE0-D3(BJ)": 44.3, "r²SCAN-D4": 41.3, "ωB97M(2)": 36.8, "CCSD(T)": 36.7}], "agreement": {"margin": 4.0, "all methods": {"on_each_member's_sign": {"agree": 7, "disagree": 0}, "on_each_pair's_order": {"agree": 19, "disagree": 1, "too_close_to_tell": 1}}, "PBE0-D3(BJ) against ωB97M-V": {"on_each_member's_sign": {"agree": 7, "disagree": 0}, "on_each_pair's_order": {"agree": 19, "disagree": 0, "too_close_to_tell": 2}, "mean_difference": 5.69, "mean_absolute_difference_as_percent_of_the_mean_size": 5.8, "mean_absolute_difference_in_changes_between_members_as_percent_of_their_mean_size": 7.2}, "r²SCAN-D4 against ωB97M-V": {"on_each_member's_sign": {"agree": 7, "disagree": 0}, "on_each_pair's_order": {"agree": 20, "disagree": 0, "too_close_to_tell": 1}, "mean_difference": 2.63, "mean_absolute_difference_as_percent_of_the_mean_size": 3.3, "mean_absolute_difference_in_changes_between_members_as_percent_of_their_mean_size": 7.2}, "ωB97M(2) against ωB97M-V": {"on_each_member's_sign": {"agree": 7, "disagree": 0}, "on_each_pair's_order": {"agree": 20, "disagree": 0, "too_close_to_tell": 1}, "mean_difference": 1.81, "mean_absolute_difference_as_percent_of_the_mean_size": 2.2, "mean_absolute_difference_in_changes_between_members_as_percent_of_their_mean_size": 7.0}, "CCSD(T) against ωB97M-V": {"on_each_member's_sign": {"agree": 7, "disagree": 0}, "on_each_pair's_order": {"agree": 20, "disagree": 0, "too_close_to_tell": 1}, "mean_difference": 1.51, "mean_absolute_difference_as_percent_of_the_mean_size": 2.8, "mean_absolute_difference_in_changes_between_members_as_percent_of_their_mean_size": 11.3}}}, {"quantity": "the length of the bond that breaks, in Å", "methods_and_checks": ["Relaxed in PBE0-D3(BJ), in the DFT code. On 33 measured gas-phase bond lengths, PBE0-D3(BJ) is off by a mean of 0.009 Å (0.5%), and passes the marks that were set beforehand."], "members": [{"member": "ScCl3(SMe2)", "PBE0-D3(BJ)": 2.612}, {"member": "YCl3(SMe2)", "PBE0-D3(BJ)": 2.784}, {"member": "LaCl3(SMe2)", "PBE0-D3(BJ)": 2.961}, {"member": "BCl3(SMe2)", "PBE0-D3(BJ)": 1.997}, {"member": "AlCl3(SMe2)", "PBE0-D3(BJ)": 2.384}, {"member": "GaCl3(SMe2)", "PBE0-D3(BJ)": 2.408}, {"member": "SbCl3(SMe2)", "PBE0-D3(BJ)": 3.088}]}]}